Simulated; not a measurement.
{"material": "amorphous Ti₀.₅Y₀.₅O₁.₂₇N₀.₃₂ on monolayer MoS₂", "family": "amorphous insulators on monolayer channels", "design": {"channel": "MoS2", "host": "Y", "guest": "Ti", "share": 0.5, "nitrogen": 0.2}, "what": "one cell of amorphous Ti₀.₅Y₀.₅O₁.₂₇N₀.₃₂", "formula": "Ti20Y20N12O52", "method": "Quenched from the melt with the learned potential PET-MAD, which also gave the vibrations, and relaxed with its cell in r²SCAN (our DFT code). The gap with vibrations is from one snapshot, so its difference from the gap at rest is noisy. A gap is at Γ. It passes over one filled level for every 20 anions, and up to as many empty ones that are spread over fewer than ten atoms. The optical permittivity is from r²SCAN in VASP.", "check_against_measurements": {"summary": "This method failed its check, against 20 barriers for holes by photoemission on MoS₂ and WS₂ of one or more layers. A change of insulator was 1.31 eV off (root mean square), where 0.5 was allowed and predicting no change gives 1.28. The values were 1.0 eV off, and the worst, one each of TiO₂ and ZnO, 2.5 eV. Three changes of channel on silica were 0.95 eV off, against 0.57. Six conduction edges by internal photoemission were from 0.4 eV too low to 1.4 eV too high. These figures are from before hydrogen was tethered to the anions in the melt. The channel's gap, which the barrier for electrons subtracts, is unchecked, as are the density, the permittivity and the bonds.", "properties": {}}, "caveats": ["By our own rule, a cell is partly crystallised if its cations' strongest Bragg peak is over half a perfect crystal's. Glassy ones have 0.15 to 0.4 of it, and some lie between.", "The hybrid's gaps of these glasses can miss those of real films by about 2 eV either way. Silica's is 9.9 eV against a measured 8.9 (Afanas'ev and Stesmans, 2000)."], "quench_ps": 14.4, "partly_crystallised": false, "density_g_cm3": 4.344, "optical_permittivity_zz": 4.615, "gap_ev": {"r2scan": 3.264, "hse06": 4.271, "dielectric_dependent_pbe0": 4.743, "dielectric_dependent_pbe0_with_vibrations": 4.511}, "cations": {"Ti": {"anions_around": 5.05, "median_bond_angstrom": 1.926}, "Y": {"anions_around": 6.65, "median_bond_angstrom": 2.318}}, "largest_force_left_ev_angstrom": 0.045, "structure_from_learned_potential": {"lattice_angstrom": [[11.295, 0.0, 0.0], [0.0, 11.295, 0.0], [0.0, 0.0, 11.295]], "sites_fractional": [["O", 0.4443, 0.1522, 0.8763], ["O", 0.1142, 0.4974, 0.671], ["Ti", 0.8051, 0.6965, 0.2169], ["O", 0.3829, 0.8344, 0.032], ["Ti", 0.4268, 0.8729, 0.479], ["Y", 0.8937, 0.3119, 0.9475], ["O", 0.0903, 0.3739, 0.8878], ["O", 0.5306, 0.0786, 0.0962], ["Y", 0.6165, 0.4642, 0.2734], ["O", 0.2507, 0.2963, 0.2181], ["O", 0.183, 0.8031, 0.2285], ["Y", 0.4426, 0.4118, 0.5447], ["Y", 0.6082, 0.2738, 0.8362], ["O", 0.8578, 0.5297, 0.6242], ["O", 0.7423, 0.7656, 0.5296], ["Ti", 0.5867, 0.1052, 0.5945], ["Ti", 0.8897, 0.0025, 0.2211], ["N", 0.3498, 0.4015, 0.9867], ["Y", 0.9394, 0.4448, 0.2688], ["O", 0.6614, 0.0953, 0.7347], ["Ti", 0.2552, 0.7393, 0.9568], ["Y", 0.3859, 0.2312, 0.0787], ["Ti", 0.2727, 0.4398, 0.3245], ["Ti", 0.8379, 0.8556, 0.9434], ["O", 0.1323, 0.5032, 0.2273], ["Y", 0.1896, 0.6337, 0.5469], ["O", 0.2213, 0.047, 0.8135], ["O", 0.6064, 0.4912, 0.4757], ["Y", 0.9058, 0.655, 0.4806], ["O", 0.1548, 0.6, 0.8975], ["O", 0.9712, 0.9519, 0.8325], ["Y", 0.6812, 0.8162, 0.7224], ["O", 0.9373, 0.0187, 0.3911], ["Ti", 0.1177, 0.6707, 0.2843], ["O", 0.2593, 0.7948, 0.7936], ["O", 0.4887, 0.8588, 0.771], ["Y", 0.7534, 0.9439, 0.4437], ["Ti", 0.6125, 0.6644, 0.4845], ["O", 0.7106, 0.1399, 0.4975], ["O", 0.7307, 0.6287, 0.3509], ["O", 0.8473, 0.94, 0.6257], ["Ti", 0.0988, 0.2241, 0.2075], ["Ti", 0.9706, 0.8641, 0.6974], ["N", 0.5016, 0.7509, 0.3974], ["Ti", 0.5779, 0.5569, 0.7962], ["O", 0.2532, 0.3872, 0.4718], ["N", 0.4813, 0.2287, 0.6282], ["Ti", 0.1514, 0.2251, 0.8621], ["N", 0.7827, 0.1184, 0.2418], ["O", 0.5662, 0.2951, 0.1778], ["N", 0.5563, 0.6703, 0.648], ["N", 0.6023, 0.4721, 0.9469], ["Y", 0.266, 0.4718, 0.7911], ["Y", 0.1325, 0.9356, 0.3762], ["O", 0.3298, 0.9316, 0.3692], ["O", 0.0789, 0.7577, 0.4243], ["N", 0.4241, 0.6131, 0.8574], ["O", 0.7925, 0.2968, 0.7743], ["O", 0.772, 0.5165, 0.1516], ["Y", 0.8629, 0.1204, 0.72], ["O", 0.7975, 0.3523, 0.3779], ["O", 0.2957, 0.6224, 0.0815], ["O", 0.8718, 0.5034, 0.9287], ["Y", 0.0777, 0.3532, 0.5471], ["Ti", 0.2421, 0.9319, 0.6979], ["N", 0.9177, 0.2349, 0.5653], ["O", 0.9987, 0.1666, 0.865], ["O", 0.7247, 0.2226, 0.9971], ["O", 0.3553, 0.0223, 0.6229], ["O", 0.9072, 0.96, 0.0608], ["Y", 0.9766, 0.5835, 0.7787], ["O", 0.589, 0.4215, 0.7032], ["Ti", 0.6583, 0.1709, 0.1357], ["Ti", 0.739, 0.5675, 0.9914], ["O", 0.7893, 0.7256, 0.0499], ["Ti", 0.3613, 0.1594, 0.7265], ["N", 0.7021, 0.9144, 0.9032], ["Ti", 0.4132, 0.7219, 0.7194], ["O", 0.8767, 0.7612, 0.7993], ["O", 0.0246, 0.7171, 0.6385], ["O", 0.1068, 0.9394, 0.6114], ["Y", 0.7559, 0.3819, 0.5849], ["O", 0.1998, 0.1747, 0.0148], ["O", 0.5162, 0.594, 0.1563], ["Y", 0.1673, 0.4684, 0.045], ["O", 0.8031, 0.8622, 0.2691], ["O", 0.6922, 0.6564, 0.8487], ["O", 0.4283, 0.4286, 0.3361], ["N", 0.9507, 0.6544, 0.2553], ["Y", 0.3849, 0.7412, 0.2175], ["O", 0.0711, 0.0566, 0.2007], ["N", 0.0294, 0.2646, 0.3465], ["Ti", 0.4463, 0.5337, 0.0129], ["O", 0.0334, 0.5136, 0.4407], ["O", 0.2686, 0.6133, 0.3581], ["Ti", 0.88, 0.2026, 0.4095], ["O", 0.3459, 0.5569, 0.6362], ["O", 0.0065, 0.3267, 0.1145], ["N", 0.2431, 0.2734, 0.7271], ["Y", 0.5091, 0.9562, 0.9403], ["O", 0.5702, 0.9519, 0.5293], ["O", 0.3195, 0.794, 0.5821], ["Y", 0.087, 0.0011, 0.9907], ["O", 0.1309, 0.8203, 0.9955]]}, "structure_after_r2scan": {"lattice_angstrom": [[11.193, 0.252, -0.205], [0.252, 11.296, 0.156], [-0.205, 0.156, 11.307]], "sites_fractional": [["O", 0.45, 0.1444, 0.8615], ["O", 0.1132, 0.4932, 0.6714], ["Ti", 0.7992, 0.7028, 0.2156], ["O", 0.3769, 0.83, 0.0286], ["Ti", 0.4205, 0.8849, 0.4821], ["Y", 0.8967, 0.3109, 0.9496], ["O", 0.0936, 0.3666, 0.8925], ["O", 0.5339, 0.0777, 0.093], ["Y", 0.6248, 0.4602, 0.2762], ["O", 0.2508, 0.2993, 0.219], ["O", 0.1851, 0.8106, 0.2316], ["Y", 0.4476, 0.4223, 0.5429], ["Y", 0.6111, 0.2678, 0.832], ["O", 0.8535, 0.5346, 0.6242], ["O", 0.737, 0.769, 0.5282], ["Ti", 0.5909, 0.1154, 0.5854], ["Ti", 0.8906, 0.001, 0.2225], ["N", 0.3555, 0.3962, 0.9862], ["Y", 0.944, 0.4483, 0.2711], ["O", 0.6715, 0.1079, 0.7252], ["Ti", 0.2516, 0.7307, 0.9512], ["Y", 0.3876, 0.229, 0.0916], ["Ti", 0.2729, 0.4418, 0.3243], ["Ti", 0.8378, 0.8582, 0.9423], ["O", 0.1313, 0.5109, 0.225], ["Y", 0.1835, 0.6291, 0.5465], ["O", 0.2206, 0.0382, 0.8219], ["O", 0.6099, 0.4958, 0.4737], ["Y", 0.9023, 0.6572, 0.4768], ["O", 0.1562, 0.5928, 0.8935], ["O", 0.9682, 0.9509, 0.8345], ["Y", 0.6747, 0.8183, 0.7181], ["O", 0.9357, 0.0172, 0.395], ["Ti", 0.1172, 0.6795, 0.2819], ["O", 0.2504, 0.7864, 0.7869], ["O", 0.4784, 0.8577, 0.7701], ["Y", 0.7485, 0.949, 0.4402], ["Ti", 0.6116, 0.67, 0.4809], ["O", 0.7075, 0.1463, 0.4836], ["O", 0.73, 0.632, 0.3503], ["O", 0.8395, 0.9418, 0.6268], ["Ti", 0.1021, 0.22, 0.2154], ["Ti", 0.966, 0.8605, 0.7004], ["N", 0.4972, 0.7649, 0.3939], ["Ti", 0.5824, 0.5538, 0.7964], ["O", 0.2578, 0.392, 0.4737], ["N", 0.4739, 0.232, 0.6181], ["Ti", 0.1569, 0.2158, 0.8687], ["N", 0.7843, 0.1211, 0.2407], ["O", 0.5691, 0.2959, 0.1743], ["N", 0.552, 0.6723, 0.6436], ["N", 0.6119, 0.4694, 0.9468], ["Y", 0.2686, 0.4638, 0.793], ["Y", 0.1301, 0.9381, 0.3885], ["O", 0.3235, 0.9613, 0.3777], ["O", 0.0742, 0.7586, 0.4214], ["N", 0.427, 0.6099, 0.8575], ["O", 0.8, 0.2975, 0.7751], ["O", 0.7755, 0.5171, 0.1551], ["Y", 0.8721, 0.1176, 0.7254], ["O", 0.8014, 0.3547, 0.3758], ["O", 0.2979, 0.6152, 0.0793], ["O", 0.8815, 0.5051, 0.9369], ["Y", 0.0891, 0.344, 0.5542], ["Ti", 0.2362, 0.9331, 0.7018], ["N", 0.9222, 0.2329, 0.5681], ["O", 0.0042, 0.1605, 0.8779], ["O", 0.7288, 0.2203, 0.9939], ["O", 0.3402, 0.0253, 0.6197], ["O", 0.9066, 0.9573, 0.0637], ["Y", 0.9747, 0.5799, 0.7775], ["O", 0.5907, 0.4202, 0.7014], ["Ti", 0.6607, 0.1707, 0.1294], ["Ti", 0.7449, 0.5696, 0.9935], ["O", 0.7835, 0.7276, 0.0477], ["Ti", 0.3616, 0.158, 0.7152], ["N", 0.6983, 0.9184, 0.8973], ["Ti", 0.409, 0.7204, 0.7147], ["O", 0.8758, 0.7616, 0.8023], ["O", 0.0186, 0.7162, 0.6365], ["O", 0.0958, 0.9435, 0.616], ["Y", 0.762, 0.3851, 0.5857], ["O", 0.2104, 0.1622, 0.0223], ["O", 0.5228, 0.5935, 0.1522], ["Y", 0.169, 0.4639, 0.0466], ["O", 0.7987, 0.8655, 0.2712], ["O", 0.6951, 0.6539, 0.8444], ["O", 0.4311, 0.4306, 0.3325], ["N", 0.9482, 0.6605, 0.2537], ["Y", 0.3864, 0.7342, 0.2104], ["O", 0.0682, 0.0552, 0.2047], ["N", 0.037, 0.2578, 0.3546], ["Ti", 0.454, 0.526, 0.0106], ["O", 0.0303, 0.5095, 0.4441], ["O", 0.2669, 0.6132, 0.3607], ["Ti", 0.8845, 0.2026, 0.4136], ["O", 0.344, 0.5572, 0.6409], ["O", 0.0083, 0.3266, 0.1211], ["N", 0.2339, 0.2675, 0.7261], ["Y", 0.5012, 0.9538, 0.9387], ["O", 0.5679, 0.9592, 0.538], ["O", 0.3122, 0.7992, 0.5751], ["Y", 0.0889, 0.9936, 0.9997], ["O", 0.1238, 0.808, 0.9924]]}, "run_times": ["r²SCAN and HSE06 on the channel in our DFT code, 2 runs (3 to 12 atoms): 8 to 30 s each on 16 vCPUs (AMD EPYC, Intel Xeon).", "melt, quench and vibrations of the glass with PET-MAD, 6 runs (104 atoms): 1,486 to 3,245 s each on 4 vCPUs (AMD EPYC).", "r²SCAN relaxation of the glass in our DFT code, 6 runs (104 atoms): 222 to 560 s each on 16 vCPUs (AMD EPYC).", "levels of the glass in our DFT code, once with HSE06 and twice with dielectric-dependent PBE0, 6 runs (104 atoms): 264 to 636 s each on 16 vCPUs (AMD EPYC, Intel Xeon).", "melt and quench of the film with PET-MAD, 16 runs (126 atoms): 1,068 to 2,293 s each on 4 vCPUs (AMD EPYC, Intel Xeon).", "relaxation of the sheet on the film with PET-MAD and D3, 16 runs (162 atoms): 354 to 714 s each on 4 vCPUs (AMD EPYC, Intel Xeon).", "r²SCAN+rVV10 relaxation of the stack in our DFT code, 16 runs (162 atoms): 73 to 143 s each on 16 vCPUs (AMD EPYC, Intel Xeon)."]}